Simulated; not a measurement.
{"property": "adsorption energy", "adsorbate": "W(CO)6", "adsorbate_name": "hexacarbonyltungsten", "adsorbate_formula": "C6O6W", "surface": "bare Cu(100)", "definition": "The energy of the slab with one adsorbate, less those of the relaxed clean slab and the free adsorbate, so that a negative one means binding. It has no zero-point, thermal or spin–orbit term.", "method": "Plane-wave PAW DFT, with a dipole correction and Gaussian smearing of 0.2 eV, extrapolated to none. r²SCAN+rVV10 relaxed the slabs at a cutoff of 570 eV with a shifted 2×2 mesh, and their energies are single points with a shifted 4×4 mesh. rev-vdW-DF2 and vdW-DF2 each relaxed the lowest structure and its references again, with no search of its own (so a looser form may be lower in it) and with the slab scaled to its own lattice, at 510 eV (570 for vdW-DF2). The free adsorbate is in a box, at Γ with 0.01 eV of smearing, relaxed from a conformer that the learned potential OrbMol chose. The DFT code's cutoffs are the middle of a smooth edge, and its single points have its search for lower electronic states. The slab's runs have no spin, and that with the adsorbate was tested for a magnetic state.", "slab": "The slab was cut from the bulk crystal, with 4 atomic layers. The lowest 2 are held at the bulk's places. Its cell has 64 Cu, and one adsorbate on one side, which is 0.99 per nm².", "search": "The learned potential PET-MAD with D3 and another learned potential proposed poses from 240 starts and 64 further moves. DFT took a few steps in 16 trials, and went on to relax 11. The search was for the whole molecule, and didn't look for its reactions, whose products may lie much lower. DFT also started from the structure that was found for Mo(CO)6 on the same slab, with its metal replaced. Starts were put in contact, so a barrier may lie between the gas and a structure here.", "known_errors": "Against 16 measured energies of NH₃ and small organic molecules on Cu, Ag, Au and Pt, r²SCAN+rVV10 failed our check. It missed them by 0.22 eV on average (31% of their mean), always binding too strongly, and changes between like cases by 0.22 eV (42%). The other methods' errors in the energies were 11% in rev-vdW-DF2, 34% in vdW-DF2 and 55% in RPBE (4 cases). None of those adsorbates had W. Against the RPA on its own structures, on Cu, Ru, Mo and TiN, r²SCAN+rVV10 bound molecules more strongly by 0.42 eV on average (44%, in 38 cases), and atoms and radicals by 0.45 eV (12%, in 17). rev-vdW-DF2 did so by 21% and 13%. In 70 random cases, two searches that were at least as thorough as this one differed by over 0.05 eV in five (by up to 1.2 eV, or about 50%), and in a sixth only one of them found a minimum with the molecule whole. So a lower structure is missed in a few per cent or more. In 25 cases, 1.3 to 2 times the area moved the energy by 0.02 eV on average (1%), and 0.19 at most. On ten metallic faces two more held layers moved CO's and O's energies by 0.06 eV on average (2%), and by 0.13 at most.", "adsorption_energy_eV": {"r²SCAN+rVV10": -0.83, "rev-vdW-DF2": -0.13, "vdW-DF2": -0.35}, "agreement": "The 3 functionals agree on the sign. They span 0.70 eV, or 84% of r²SCAN+rVV10's value.", "lower_product_from_another_start": {"about": "So in r²SCAN+rVV10 the whole adsorbate is at best metastable. The barrier to this wasn't calculated and may be high, and other products may lie lower.", "binding": "It is split into C5O5W (bonded to the surface's Cu) and CO (bonded to the surface's Cu). Within the adsorbate 1 W–C bond opened.", "energy_from_the_same_zero_eV": {"r²SCAN+rVV10": -2.53, "rev-vdW-DF2": -1.82, "vdW-DF2": -0.58}}, "in_r²SCAN+rVV10": {"geometry": {"about": "A bond here is a distance within 0.4 Å of the sum of two covalent radii, or 0.3 Å with H.", "binding": "2 of its C are each bonded to 2 Cu of the surface; 2 of its O are each bonded to 2 Cu of the surface.", "bonds_to_the_surface": {"adsorbate C (which had bonds to 1 O and 1 W) to surface Cu": {"ang": [2.02, 2.02, 2.02, 2.02], "bond_index_ICOBI": [0.3, 0.3, 0.3, 0.29]}, "adsorbate O (which had bonds to 1 C) to surface Cu": {"ang": [2.25, 2.25, 2.26, 2.26], "bond_index_ICOBI": [0.07, 0.07, 0.07, 0.07]}}, "height_of_its_lowest_C_over_the_outermost_Cu_ang": 1.43, "its_most_changed_bonds_free_and_adsorbed_ang": {"W–C": [[2.048, 2.236], [2.048, 2.236], [2.048, 2.002], [2.048, 2.002]], "C–O": [[1.142, 1.232], [1.142, 1.232], [1.142, 1.147], [1.142, 1.147]]}, "largest_move_in_the_slab_but_for_H_ang": {"Cu": 0.08}, "shortest_distance_to_its_periodic_images_ang": 3.63}, "parts_of_the_energy_eV": {"straining_the_slab": 0.14, "straining_the_adsorbate": 2.22, "between_its_periodic_images_without_the_slab": -0.01, "joining_the_two_in_those_shapes": -3.18}, "rVV10's_term_within_the_whole_eV": -0.9, "bader_charges_e": {"net_on_the_adsorbate's_atoms": -1.04, "at_its_closest_bonds_before_and_after": {"adsorbate C (which had bonds to 1 O and 1 W)": [0.9, 0.43], "adsorbate O (which had bonds to 1 C)": [-1.17, -1.18], "surface Cu": [-0.02, 0.09]}}, "dipole_of_the_free_adsorbate_debye": 0.0, "work_function_clean_and_covered_eV": [4.66, 4.66], "d_band_centre_of_the_clean_site_from_the_fermi_level_eV": {"Cu": -2.5}, "other_relaxed_structures": [{"binding": "No atom of it is within bonding distance of the surface, and it has no ordinary hydrogen bond.", "energy_from_the_same_zero_eV": -0.5}], "structure": {"about": "In Å, from the slab's nearest atom, with z along the outward normal.", "cell_ang": [[10.07, 0.0, 0.0], [0.0, 10.07, 0.0], [0.0, 0.0, 26.0]], "adsorbate": ["W -1.26 1.26 2.32", "C -1.27 -0.79 2.52", "O -1.28 -1.89 2.83", "C -2.60 1.27 3.81", "O -3.35 1.28 4.67", "C -3.29 1.27 1.37", "O -4.48 1.26 1.69", "C 0.08 1.25 3.81", "O 0.83 1.24 4.67", "C 0.77 1.26 1.37", "O 1.96 1.26 1.69", "C -1.25 3.31 2.52", "O -1.24 4.41 2.83"], "nearest_atoms_of_the_slab": ["Cu 0.00 0.00 0.00", "Cu -2.52 2.54 0.00", "Cu -2.52 0.00 0.00", "Cu 0.00 2.54 0.00", "Cu 2.53 -0.05 -0.04", "Cu -5.05 -0.05 -0.04", "Cu 2.54 2.59 -0.05", "Cu -5.05 2.59 -0.05", "Cu 1.26 1.27 -1.83", "Cu -3.78 1.27 -1.83", "Cu -2.53 -2.52 -0.11", "Cu 0.01 5.06 -0.11", "Cu 0.01 -2.52 -0.11", "Cu -2.53 5.06 -0.11", "Cu -1.26 1.27 -1.84"]}}, "as_the_other_functionals_relaxed_it": {"rev-vdW-DF2": {"lattice_longer_by_percent": 1.3, "binding": "2 of its C are each bonded to 2 Cu of the surface; 1 of its O is bonded to 2 Cu of the surface.", "bond_from_its_C_to_Cu_ang": 2.05}, "vdW-DF2": {"lattice_longer_by_percent": 5.4, "binding": "No atom of it is within bonding distance of the surface, and it has no ordinary hydrogen bond.", "distance_from_its_O_to_Cu_ang": 3.23}}, "orbital_levels_from_the_vacuum_eV": {"about": "An empty level within 1.2 eV of the vacuum is left out.", "r²SCAN+rVV10": {"free_adsorbate": {"highest_filled": -6.6, "lowest_empty": -2.74}}}, "runs_below": "They are those on the slab with its adsorbate, and any that ran out of memory. The references' had like inputs, and are left out with their warnings. The first steps were stopped after six on purpose, which the DFT code can call a failure.", "run_times": ["relaxations with a learned potential, and not DFT (77 atoms): 46 s on one shared H100.", "search for poses with the learned potential PET-MAD-S 1.6.0 and D3 (77 atoms): 1,417 s on 16 vCPUs (AMD EPYC).", "r²SCAN+rVV10 first steps from several poses in the DFT code, 5 runs (77 atoms): 266 to 2,110 s each on 8 vCPUs (Intel Xeon).", "r²SCAN+rVV10 relaxation, 11 runs (77 atoms): 185 to 1,154 s each on 8 vCPUs (AMD EPYC, Intel Xeon).", "r²SCAN+rVV10 single point (77 atoms): 693 s on 32 vCPUs (AMD EPYC).", "r²SCAN+rVV10 single point, 2 runs (77 atoms): 369 to 398 s each on 16 vCPUs (AMD EPYC, Intel Xeon).", "rev-vdW-DF2 relaxation, 2 runs (77 atoms): 418 to 546 s each on 8 vCPUs (AMD EPYC, Intel Xeon).", "rev-vdW-DF2 single point, 2 runs (77 atoms): 92 to 158 s each on 16 vCPUs (AMD EPYC, Intel Xeon).", "vdW-DF2 relaxation, 2 runs (77 atoms): 593 to 640 s each on 8 vCPUs (AMD EPYC, Intel Xeon).", "vdW-DF2 single point, 2 runs (77 atoms): 96 to 166 s each on 16 vCPUs (AMD EPYC, Intel Xeon)."]}